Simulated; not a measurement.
{"formula": "C22H30N2O12", "space_group": "P-1", "property": "band gap", "method": {"name": "HSE06, without phonons or spin–orbit coupling, but for the values that name the coupling", "program": "dft", "known_error": ""}, "notes": ["Coordinates of k are in the reciprocal axes of the conventional cell."], "structure": {"cell": {"a": 8.152, "b": 8.527, "c": 8.712, "alpha": 88.83, "beta": 87.19, "gamma": 65.42}, "sites": [["C", "2i", 0.0098, 0.1868, 0.3829], ["C", "2i", 0.1448, 0.4992, 0.587], ["C", "2i", 0.1666, 0.3488, 0.4868], ["C", "2i", 0.1798, 0.6672, 0.1501], ["C", "2i", 0.2406, 0.9059, 0.0297], ["C", "2i", 0.2568, 0.7373, 0.0199], ["C", "2i", 0.2858, 0.1572, 0.9185], ["C", "2i", 0.3049, 0.977, 0.9088], ["C", "2i", 0.338, 0.6394, 0.8892], ["C", "2i", 0.3869, 0.8795, 0.7776], ["C", "2i", 0.4029, 0.7105, 0.7676], ["H", "2i", 0.058, 0.6847, 0.4109], ["H", "2i", 0.0355, 0.2116, 0.263], ["H", "2i", 0.1226, 0.0734, 0.4235], ["H", "2i", 0.0971, 0.4847, 0.7034], ["H", "2i", 0.1148, 0.831, 0.6043], ["H", "2i", 0.176, 0.9812, 0.1308], ["H", "2i", 0.1967, 0.356, 0.0533], ["H", "2i", 0.2142, 0.3627, 0.37], ["H", "2i", 0.2607, 0.2293, 0.5375], ["H", "2i", 0.2728, 0.5106, 0.5913], ["H", "2i", 0.3089, 0.7959, 0.3507], ["H", "2i", 0.3491, 0.5086, 0.8796], ["H", "2i", 0.4371, 0.9348, 0.6834], ["H", "2i", 0.4899, 0.8138, 0.3232], ["H", "2i", 0.4623, 0.6885, 0.549], ["O", "2i", 0.1386, 0.7539, 0.2749], ["O", "2i", 0.1552, 0.5337, 0.1333], ["O", "2i", 0.206, 0.2349, 0.0476], ["O", "2i", 0.3383, 0.229, 0.8163], ["O", "2i", 0.3983, 0.8226, 0.4036], ["O", "2i", 0.4767, 0.6125, 0.641], ["N", "2i", 0.0095, 0.663, 0.5235]], "relaxed_in": "r²SCAN+rVV10", "starting_structure": "a measured one from the Crystallography Open Database"}, "values": {"band_gap_eV": 3.86, "gap_type": "direct", "valence_top_at": "zone-boundary point k = (0.5, 0.5, 0.5)", "conduction_bottom_at": "zone-boundary point k = (0.5, 0.5, 0.5)", "least_direct_gap_eV": 3.86, "band_gap_with_spin_orbit_eV": 3.86}, "ground_state": {"method": "r²SCAN+rVV10", "program": "dft", "energy_above_hull_meV_per_atom": 146, "band_gap_eV": 3.04, "magnetic_order": "none"}, "notes_on_the_results": {"notes": ["Spin–orbit coupling doesn't change the gap in r²SCAN on this structure, and so is taken not to change HSE06's.", "The remaining notes are on the crystal's structure and ground state.", "Its volume ends 7% smaller than in the measured structure from which it began. The calculation leaves out thermal and zero-point expansion."]}, "run_times": {"this_property": ["HSE06 single point with band energies (66 atoms, 12 k-points, bands at 7 k-points): 30 s on 16 vCPUs (AMD EPYC).", "r²SCAN single point, 2 runs (66 atoms): 13 s (3×3×3 k-mesh) and 30 s (72 k-points) on 16 vCPUs (Intel Xeon).", "r²SCAN single point with band energies, 3 runs (66 atoms, 3×3×3 k-mesh): from 18 s (bands at 15 k-points) to 51 s (bands at 106 k-points) on 16 vCPUs (Intel Xeon), summing to 94 s.", "r²SCAN+SOC single point with band energies (66 atoms, 3×3×3 k-mesh, with a search for the band edges over many further k-points): 40 s on 16 vCPUs (Intel Xeon).", "Together these used 55 vCPU-minutes.", "Of these, the runs added for a study of the band edges with spin–orbit coupling (methods run: r²SCAN, r²SCAN+SOC) used 47 vCPU-minutes.", "A calculation may also rest on runs that weren't added for it."]}}